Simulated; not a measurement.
{"formula": "AgPtO2", "space_group": "P2/m", "property": "point defect", "of": {"defect": "Ag vacancy", "site": ["Ag", "1c", 0, 0, 0.5]}, "method": {"name": "HSE06 supercell at one k-point, with the atoms held where r²SCAN left them after a search in PBEsol, and corrected for its size", "program": "VASP 6.6.1, with our DFT code for the band gap and the permittivities, and pydefect 0.10.1 for the correction", "known_error": "This sort of defect wasn't checked systematically, but donors' levels deeper than 0.1 eV were 0.3 eV from measured ones on average, and anion vacancies' 0.5 eV; it binds localised holes less deeply than our study in r²SCAN, by up to 2 eV in the widest gaps."}, "notes": ["Charges from +3 to −1 were calculated, in a supercell of 72 atoms whose images lie 10.8 Å apart. There, at one mean-value k-point, away from Γ, VASP relaxed twelve defect structures with PBEsol, and then, with r²SCAN, the best at each charge that the defect held. A relaxation stops, often at its first step in the second functional, once it is predicted to gain under 4 meV more in the first or 8 meV in the second, and that gain is counted. One that runs out of steps may have up to 50 meV left. The size correction (after Kumagai and Oba) uses a static permittivity of 12.5 to 16.0 by axis. Of two sites it is on the one that is lowest at a charge of +1, by 0.13 eV in PBEsol. Its other charges were started only there, and on another site its levels may differ.", "The remaining notes are on the crystal's structure and ground state.", "r²SCAN puts Cu's and Ag's filled d levels too high, so such a compound's gap is typically 0.8 to 1.5 eV too narrow, and can close."], "caution": "Some of these results are doubtful; see the notes after them.", "structure": {"cell": {"a": 6.244, "b": 3.091, "c": 6.358, "beta": 117.71}, "sites": [["Ag", "1a", 0, 0, 0], ["Ag", "1c", 0, 0, 0.5], ["Pt", "1d", 0.5, 0, 0], ["Pt", "1h", 0.5, 0.5, 0.5], ["O", "2m", 0.2666, 0, 0.3667], ["O", "2n", 0.4119, 0.5, 0.769]], "relaxed_in": "r²SCAN", "starting_structure": "a calculated one from the Materials Project"}, "values": {"host_band_gap_eV": 1.66, "stable_charges": [0, -1], "further_charges_may_be_stable": true, "transition_levels": [{"charges": "0/-1", "above_valence_band_eV": null, "below_conduction_band_eV": null}]}, "ground_state": {"method": "r²SCAN", "program": "our DFT code", "energy_above_hull_meV_per_atom": 23, "magnetic_order": "none"}, "notes_on_the_results": {"notes": ["VASP then ran HSE06 on two of the defect's structures and on the perfect cell, with the atoms held. Those are the states that were stable in r²SCAN or might become so, and the hybrid hasn't tested any other charge. The valence-band top is the perfect cell's highest level, moved by r²SCAN's step from its k-point to the true top, and the gap of 1.7 eV is HSE06's by our DFT code. These values leave out spin–orbit coupling, which hardly changes the ground state's gap.", "A carrier is widely spread in the hybrid. In so small a cell its exchange with itself and the size correction then make its level too deep, so that isn't settled. In our tests such acceptors came out 0.15 to 0.35 eV deeper than measured.", "As the Fermi level rises through the gap, the defect's charge goes from 0 to −1. (0/−1) isn't settled, and came out 0.41 eV above the valence-band top and 1.25 eV below the conduction-band bottom. No positive state was found to be stable in the gap (but no starting structure put a second hole into the first one's distortion).", "Counting from the valence-band top, the study from r²SCAN's energies, in the same gap, has (0/−1) at 0.29 eV. That study's energy at a charge of 0 isn't plain r²SCAN's, whose self-interaction tends to spread a carrier. The trapped hole's energy is taken from its orbital, as calculated in the same structure without that carrier.", "At a charge of 0, with one unpaired electron and 69% of the atoms' spin on one Pt and two O, its 2 nearest O (at first 2.19 Å away) move about 0.05 Å inwards. At a charge of −1, its 2 nearest O (at first 2.19 Å away) move about 0.05 Å inwards.", "At a charge of 0 a carrier has a wide orbital, which in so small a cell gains up to 0.13 eV too much by exchange with itself, so it may be bound that much less.", "The remaining notes are on the crystal's structure and ground state.", "Learned potentials relaxed some other structures of this formula and put them higher, and DFT didn't calculate them, so one may still be lower."]}, "run_times": {"this_property": ["Our DFT code, r²SCAN single point (8 atoms, 96 k-points): 9 s on 4 vCPUs (Intel Xeon Platinum 8488C).", "Our DFT code, HSE06 single point with band energies (8 atoms, 150 k-points, bands at 5 k-points): 88 s on 16 vCPUs (AMD EPYC).", "Our DFT code, r²SCAN single point with band energies (8 atoms, 192 k-points, bands at 4 k-points): 9 s on 4 vCPUs (Intel Xeon).", "Our DFT code, r²SCAN DFPT Γ-point phonons, permittivity and Born charges with their ground state (8 atoms, 200 k-points, further k-points of its own for the field's response): 5 s on one H100 GPU.", "pydefect, finite-size charge corrections, 16 runs: 2 to 3 s each on 4 vCPUs (AMD EPYC), summing to 33 s.", "Its runs, timed or not, include those on the perfect crystal, and the semilocal search for the defect's structures."]}}